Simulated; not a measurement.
{"formula": "CsTbHgSe3", "space_group": "Cmcm", "property": "Bader charges", "method": {"name": "r²SCAN+rVV10, with Bader's analysis of the density", "program": "our DFT code", "known_error": "In our tests on ten compounds of lanthanides with 4f in the core, our DFT code's charge on the lanthanide was 0.03 to 0.08 e higher than VASP's, and no other element's differed by more."}, "notes": ["Sites are numbered by element in the order of the structure's list, and are given only where an element's atoms differ by 0.05 e or more.", "A Bader charge is not an oxidation state: in a salt it's usually smaller, and in an alloy it also counts how the atoms share the space.", "Our own script averages the atoms' charges, and gives any maximum of the density on a bond between two like atoms of a non-metal or metalloid to those atoms.", "The values leave out spin–orbit coupling.", "The remaining notes are on the crystal's structure and ground state.", "Tb is calculated as trivalent, with its 4f electrons held in the core, so their moment and levels are left out. Its PAW file is pslibrary's, regenerated with an added f projector that was set by agreement with VASP.", "The gap in r²SCAN+rVV10 is typically 20 to 30% too narrow, by our tests.", "With spin–orbit coupling a gap in r²SCAN+rVV10 is usually too narrow, so it needn't be nearer the real one than the gap without.", "The ground state's values with spin–orbit coupling are our DFT code's without it, plus the changes that VASP finds in r²SCAN, since our DFT code can't add it with our PAW files that hold 4f electrons in the core."], "caution": "The crystal's structure or ground state is in some doubt; see the notes after the results.", "values": {"mean_charges_e": {"Cs": 0.81, "Tb": 1.9, "Hg": 0.23, "Se": -0.98}, "charges_of_unlike_sites_e": {"Se1": -0.94, "Se2": -1.0}, "mean_basin_volumes_Å3": {"Cs": 37.4, "Tb": 16.9, "Hg": 24.0, "Se": 35.7}}, "structure": {"cell": {"a": 4.243, "b": 15.829, "c": 11.039}, "sites": [["Cs", "4c", 0, 0.2562, 0.25], ["Tb", "4a", 0, 0, 0], ["Hg", "4c", 0, 0.5483, 0.25], ["Se", "4c", 0, 0.9397, 0.25], ["Se", "8f", 0, 0.3774, 0.5406]], "relaxed_in": "r²SCAN+rVV10", "starting_structure": "a calculated one, made by putting other elements into a structure from the Materials Project or the Crystallography Open Database and relaxing it with the learned potential PET-OMat"}, "ground_state": {"method": "r²SCAN+rVV10", "program": "our DFT code", "energy_above_hull_meV_per_atom": 0, "magnetic_order_without_4f_moments": "none"}, "notes_on_the_results": {"notes": ["The remaining notes are on the crystal's structure and ground state.", "The ground state's band edges weren't searched for again with spin–orbit coupling, so its gap with that may be too wide."]}, "run_times": {"this_property": ["Our DFT code, r²SCAN+rVV10 single point with Bader charges (12 atoms, 120 k-points): 37 s on 4 vCPUs (Intel Xeon)."]}}